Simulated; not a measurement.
{"formula": "Sc5GeTe4", "space_group": "I4/m", "property": "orbital make-up of the electronic states", "method": {"name": "r²SCAN, with Löwdin's projections of the states", "program": "our DFT code", "known_error": "In our tests on 61 crystals, our DFT code and VASP agreed within 0.05 eV on a centre and 1 point on a share nine times in ten, but another choice of orbitals often changes a share by 10 to 60% of itself, and typically moves a centre by 0.1 eV, or by 0.3 for an early metal's d and 0.7 for a metal's p."}, "notes": ["Our DFT code projects the states on free atoms' orbitals, made orthogonal by Löwdin's method, and our own script averages over energy, so counts and shares are approximate.", "A shell's centre is the mean energy of the middle 80% of its filled states, over all its element's atoms, and its marks are the means around their 10% and 90% points. Its count includes its share of the bonds, so a formally empty shell has one too.", "Energies are from the Fermi level, and states are counted down to −17 eV. A shell may have gaps between its marks, so its centre is a mean and needn't be a level. Weight in a distant band can pull a mark far out, and the centre too.", "Densities of states are of both spins, and are converged to about 5%, except beside narrow peaks and in dips. Those at the Fermi level are averaged over about 0.1 eV, so beside a steep edge they take in its tail.", "The rest of the states lies in shells that aren't named, such as most elements' outer s, or in no orbital, as between the atoms. Most metals' empty p shells aren't projected on, so their neighbours' counts and shares take in part of that weight.", "The d shell of Sc is wide enough to take in part of the neighbours' states, so its weight in the filled states and at the Fermi level can be too high.", "These states are calculated without spin–orbit coupling, which would split Te 5p."], "structure": {"cell": {"a": 9.238, "c": 5.797}, "sites": [["Sc", "2a", 0, 0, 0], ["Sc", "8h", 0.2298, 0.4061, 0], ["Ge", "2b", 0, 0, 0.5], ["Te", "8h", 0.0932, 0.695, 0]], "relaxed_in": "r²SCAN", "starting_structure": "a calculated one from the Alexandria database"}, "values": {"filled_shells": {"Sc 3d": {"electrons_per_atom": 1.9, "centre_eV": -2.71, "lower_mark_eV": -7.2, "upper_mark_eV": -0.2}, "Ge 4s": {"electrons_per_atom": 1.4, "centre_eV": -8.89, "lower_mark_eV": -9.0, "upper_mark_eV": -7.5}, "Ge 4p": {"electrons_per_atom": 3.5, "centre_eV": -2.37, "lower_mark_eV": -4.6, "upper_mark_eV": -1.9}, "Te 5s": {"electrons_per_atom": 1.7, "centre_eV": -12.69, "lower_mark_eV": -13.2, "upper_mark_eV": -11.9}, "Te 5p": {"electrons_per_atom": 4.7, "centre_eV": -4.35, "lower_mark_eV": -5.7, "upper_mark_eV": -3.0}}, "states_at_the_fermi_level_per_eV_per_atom": 0.64, "mean_states_per_eV_per_atom_in_ranges_from_the_fermi_level": {"−1.5 to 0 eV": 0.21, "−0.3 to 0 eV": 0.48, "0 to 0.3 eV": 0.68, "0 to 1.5 eV": 1.44}, "shares_at_the_fermi_level_percent": {"Sc 3d": 89, "Te 5p": 4, "Ge 4p": 1, "the rest": 6}, "states_at_the_fermi_level_per_eV_per_atom_of_its_element": {"Sc 3d": 1.13, "Ge 4s": 0.003, "Ge 4p": 0.056, "Te 5s": 0.005, "Te 5p": 0.062}}, "ground_state": {"method": "r²SCAN", "program": "our DFT code", "energy_above_hull_meV_per_atom": 26, "magnetic_order": "none"}, "notes_on_the_results": {"notes": ["Within 1.5 eV of the Fermi level the density of states, per eV and atom and averaged over about 0.1 eV, is highest (2.83) at the upper end of that range. Within 1.5 eV of the Fermi level it is lowest (0.019) at −1.25 eV."]}, "run_times": {"this_property": ["Our DFT code, r²SCAN single point with density of states (10 atoms, 7×7×7 k-mesh, 14×14×14 k-mesh for the density of states): 34 s on 16 vCPUs (AMD EPYC)."]}}